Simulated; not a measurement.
{"property": "XPS core-level shifts at a defect", "host": "orthorhombic Si₂N₂O", "formula": "Si2N2O", "space_group": "Cmc2_1", "defect": "Sb on a site of Si", "symbol": "Sb_Si(-1)", "charge": -1, "series": ["Core-level shifts of Sb in orthorhombic Si₂N₂O", "Core-level shifts of the host's atoms around a guest on a site of Si in orthorhombic Si₂N₂O"], "method": "Every value is calculated by DFT, and not measured, in the plane-wave PAW program VASP 6.6.1. The cell has 160 sites, on a lattice from r²SCAN in our DFT code, with one mean-value k-point, a cutoff of 410 eV and the PAW files N, O, Sb_d_GW and Si_GW. The start is the lowest state of this charge in an earlier search of many sites, shapes and spins, in r²SCAN and HSE06. Its relaxation is in the meta-GGA r²SCAN, as a closed shell. That state's bonds, charges and core levels are used to choose at most three atoms, within 5.5 Å of the defect. On that structure, r²SCAN, the screened hybrid HSE06 and the GGA PBEsol give each one's binding energy as the difference of two total energies (ΔSCF), without and with a whole core hole. Its electron leaves the cell, the valence electrons relax, and the atoms and the other core electrons are held. The hole has no spin, and there is no spin–orbit coupling. Such an energy holds a constant of the PAW file, so only its shift is given, from a reference in the same supercell. Our own code aligns each cell with the perfect one by its far atoms' core levels, and takes out the potential of a charged defect's images, as Kumagai and Oba's point charges (Phys. Rev. B 89, 195205) in the crystal's calculated static permittivity. Bader charges are from critic2, with the smooth valence density summed in the whole density's basins, so they can differ from all-electron ones. The warm-ups start from neutral atoms' density, which in a charged cell draws a harmless warning from VASP's mixer (BRMIX).", "definitions": "A positive shift is to a higher binding energy. It's that between two peaks of one sample, with one Fermi level, in the limit of few defects. A defect that moves the Fermi level also moves all the peaks together, which isn't counted. A charged defect's own potential is counted, with no screening by free carriers or by a nearby defect of the other sign. The initial-state part is from the Kohn–Sham core level in the ground state, and the screening part is the rest, which is negative where the electrons screen the hole better than at the reference. The final state is the one that an SCF with a closed shell reached, and there are no satellites, widths or intensities. Few atoms lie beside a dilute defect, so a shift doesn't show that its peak could be seen. A small v is a vacancy.", "lab_check": "This method missed its lab check, whose mark was a mean miss of 25%. On 36 shifts of a host's atom with one or two known bonds changed, r²SCAN's mean miss was 0.63 eV, or 56% of the measured shifts' mean size (59% in HSE06 and 52% in PBEsol). Of the 34 that were measured at 0.3 eV or more, it gave 33 the right sign and 1 almost no shift, but it gave the smaller shift of Si–H in silicon the wrong sign. All are lines of O, C, Si, Ge or As, so no metal's line was checked, and none was measured at a lone defect in a bulk crystal. They are of the same bond at a surface, at an interface or in a film, where its strain, screening and charge differ. Our shift was too large in 13 of the 14 where our defect was charged (mostly O–H), and too small in 15 of the 22 where it was neutral. On 6 shifts between two forms of a guest, mostly in heavily doped or implanted samples, r²SCAN's mean miss was 2.55 eV (89%), with every sign right. Most of that miss is from two shifts in SiO₂ between forms of opposite charge, which it made about 2.5 times too large.", "known_error": "In our tests in r²SCAN, a cell about twice as large moved 35 shifts at 16 charged defects by a mean 0.02 eV (1.5% of their mean size) and at most 0.08, and 12 shifts at 6 neutral ones by a mean 0.04 eV (6%) and at most 0.15, at a deep defect in silicon. A cutoff of 600 eV with harder PAW files for the light elements moved 20 shifts by a mean 0.01 eV (0.7%). Like atoms' core levels in the perfect cells differ by up to 0.04 eV, and mostly by under 0.01, so a shift of under 0.1 eV means little. Searching 47 defects again, with three times the random moves, found a state that was over 0.1 eV lower at 5 of their 154 stable charges (3%), all in oxides.", "lines": [{"line": "Sb 3d", "atom": "Sb1", "which": "the defect's own Sb", "neighbours_in_r²SCAN": "1 O at 2.07 Å and 3 N at 2.07 to 2.17 Å", "Bader_charge_in_r²SCAN_e": 1.8, "against": "the line of Sb_Si(+1) in the same crystal", "shift_eV": {"r²SCAN": -3.6, "HSE06": -3.66, "PBEsol": -3.42}, "agreement_between_methods": "The three methods agree on the sign. They span 0.24 eV, or 7% of their mean size.", "parts_in_r²SCAN_eV": {"initial_state": -3.65, "screening": 0.05}, "alignment_and_images_included_in_r²SCAN_eV": -1.07, "reference_sites_in_r²SCAN": [{"neighbours": "1 O at 1.87 Å and 3 N at 1.92 to 1.94 Å", "Bader_charge_e": 2.64}]}, {"line": "N 1s", "atom": "N2", "which": "the N whose bonds the defect changes most, or one of several such, which is on or near a site of its own, 2.1 Å from the nearest part of the defect", "neighbours_in_r²SCAN": "2 Si at 1.68 to 1.70 Å and 1 Sb at 2.07 Å", "Bader_charge_in_r²SCAN_e": -2.11, "against": "the line of N in the perfect crystal", "shift_eV": {"r²SCAN": -1.4, "HSE06": -1.39, "PBEsol": -1.37}, "agreement_between_methods": "The three methods agree on the sign. They span 0.03 eV, or 2% of their mean size.", "parts_in_r²SCAN_eV": {"initial_state": -0.92, "screening": -0.48}, "alignment_and_images_included_in_r²SCAN_eV": -0.46, "reference_sites_in_r²SCAN": [{"neighbours": "3 Si at 1.72 to 1.73 Å", "Bader_charge_e": -2.31}]}, {"line": "O 1s", "atom": "O3", "which": "the O whose bonds the defect changes most, or one of several such, which is on or near a site of its own, 2.1 Å from the nearest part of the defect", "neighbours_in_r²SCAN": "1 Si at 1.63 Å and 1 Sb at 2.07 Å", "Bader_charge_in_r²SCAN_e": -1.51, "against": "the line of O in the perfect crystal", "shift_eV": {"r²SCAN": -2.81, "HSE06": -2.81, "PBEsol": -2.67}, "agreement_between_methods": "The three methods agree on the sign. They span 0.14 eV, or 5% of their mean size.", "parts_in_r²SCAN_eV": {"initial_state": -1.91, "screening": -0.9}, "alignment_and_images_included_in_r²SCAN_eV": -0.46, "reference_sites_in_r²SCAN": [{"neighbours": "2 Si at 1.63 Å", "Bader_charge_e": -1.64}]}], "structure_in_r²SCAN": {"shape": "One Sb lies 0.59 Å from a 4-fold site of Si, with 1 O at 2.07 Å and 3 N at 2.07 to 2.17 Å.", "largest_force_eV_per_Å": 0.02, "triplet_above_the_closed_shell_at_this_structure_and_k_point_eV": 2.94, "nearest_and_most_shifted_atoms": {"columns": "atom, x, y and z (Å from the defect's middle), Bader charge (e), and initial-state shift (eV; N 1s, O 1s, Sb 3d and Si 2p) from its own site in the perfect crystal, or for one of the defect's own atoms from its reference", "rows": ["Sb1 0.000 0.000 0.000 +1.80 -3.65", "N2 -1.531 0.963 1.003 -2.11 -0.92", "O3 1.595 -0.095 1.319 -1.51 -1.91", "N4 -1.148 -0.632 -1.677 -2.17 -1.84", "N5 -0.674 -1.850 0.918 -2.12 -0.98", "Si6 2.912 -0.362 0.398 +3.09 -0.95", "N7 -1.374 2.214 -1.482 -2.30 -0.44", "Si8 -1.808 2.432 0.193 +3.12 -0.67", "Si9 -1.851 0.728 -2.303 +3.13 -1.06", "Si10 -0.513 -2.032 -2.295 +3.13 -1.03", "O11 1.083 -2.219 -1.944 -1.65 -0.52", "Si12 -1.756 0.757 2.660 +3.13 -0.82", "Si13 -0.378 -1.972 2.589 +3.12 -0.78", "N14 3.079 -0.480 -1.345 -2.31 -0.30", "Si15 -1.654 -3.045 0.193 +3.12 -0.69", "N16 -0.800 -0.482 3.380 -2.30 -0.69", "N17 3.248 -1.923 1.015 -2.31 -0.93"]}, "references": {"Sb_Si(+1)": "One Sb lies on a 4-fold site of Si, with 1 O at 1.87 Å and 3 N at 1.92 to 1.94 Å."}, "primitive_cell_Å": ["0.0000 0.0000 4.8559", "4.4423 2.7505 0.0000", "-4.4423 2.7505 0.0000"], "supercell_matrix": [[-2, 2, 1], [-2, -2, -1], [0, -2, 1]], "nearest_image_Å": 13.5}, "run_times": ["r²SCAN relaxation in VASP, with core levels and a triplet's single point, 2 runs (160 atoms): 928 to 2,364 s each on 16 vCPUs (AMD EPYC).", "r²SCAN relaxation of the perfect cell in VASP, with core levels (160 atoms): 292 s on 16 vCPUs (AMD EPYC).", "r²SCAN single point in VASP, and its Bader charges in critic2, 3 runs (160 atoms): 264 to 393 s each on 16 vCPUs (AMD EPYC).", "r²SCAN single points without a core hole and with each, in VASP, from a semilocal warm-up, 4 runs (160 atoms): 330 to 872 s each on 16 vCPUs (AMD EPYC).", "HSE06 single point without a core hole, in VASP, from a semilocal warm-up, 3 runs (160 atoms): 838 to 1,526 s each on 16 vCPUs (AMD EPYC, Intel Xeon).", "HSE06 single point with a core hole, in VASP, from a semilocal warm-up, 6 runs (160 atoms): 564 to 1,378 s each on 16 vCPUs (AMD EPYC, Intel Xeon).", "PBEsol single points without a core hole and with each, in VASP, from a semilocal warm-up, 4 runs (160 atoms): 149 to 608 s each on 16 vCPUs (AMD EPYC, Intel Xeon).", "PBEsol single point without a core hole, in VASP, from a semilocal warm-up (160 atoms): 70 s on 16 vCPUs (AMD EPYC)."]}